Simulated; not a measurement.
{"material": "AlN with Ca on 8.33% of the cation sites and Hf on 8.33% of the cation sites, as a (0001) film at -3% biaxial strain", "series": ["AlN with 4 X on cation sites and 4 Hf on cation sites, in a cell of 48 formula units, as a film at -3% strain: the element X changes", "AlN with 4 Ca on cation sites and 4 X on cation sites, in a cell of 48 formula units, as a film at -3% strain: the element X changes", "AlN with 4 Ca on cation sites and 4 Hf on cation sites, in a cell of 48 formula units, as a film: the strain changes", "AlN with n Ca on cation sites and n Hf on cation sites, in a cell of 48 formula units, as a film at -3% strain: the number n changes"], "method": "Plane-wave PAW DFT in our DFT code, with static nuclei, in a neutral periodic cell of 48 formula units, Al40Ca4Hf4N48. Structures were searched with the learned potential PET-MAD, which also proposed the steps, and relaxed on r²SCAN+rVV10's forces at the k-point (¼, ¼, ¼). Values in r²SCAN, PBEsol and LDA are each relaxed again in that functional, on its own lattice, and HSE06's are single points on the r²SCAN+rVV10 structures. Energies, gaps and charges are taken on four k-points that include Γ, after a search for lower electronic states, which also tries spin in the main method, and in the others if the gap is narrow. A gap is between the last filled and the first empty level there, a defect's included. The smooth cutoff is centred at 570 eV, or 510 eV in HSE06. The film is a bulk cell with no surfaces, whose plane is held at this strain from the same composition's stress-free wurtzite phase (positive is tensile). Its height is free. The cations are in one fixed quasi-random arrangement. Coordinations are Hoppe's effective ones, with their weighted bond lengths. The dopants' and vacancies' sites aren't searched again in the reversed state, so it can differ in energy. Uniform reversal is a climbing elastic band on which the columns of atoms along c are held in step. The atoms are otherwise free. A barrier is its top over the starting state. That top wasn't tested for a second unstable direction, so a lower way may lie beside it. The polarisation is half the charge that a reversal moves along c, by Berry phases. Those phases, and the images' and the reversed state's energies, are at (¼, ¼, ¼). The steepest slope is the field along c at which the band's own path would run downhill throughout. Nothing is relaxed in a field, so it only estimates the intrinsic coercive field. Real films switch by nuclei and moving walls, at lower fields. The free path holds no atoms, and its barrier depends on the cell's size. It was searched with PET-MAD, on which its way between the saddles rests. The other methods have only the saddle that is highest in the main one.", "known_errors": ["The checks against measurements give mean differences, for r²SCAN+rVV10 unless another method is named. Our marks were set beforehand. A value's is in brackets, and changes between compositions or stresses have to be within 50% of their size, with 80% going the right way.", "The polarisation, against the remanent one of AlScN, AlBN, AlYN, AlGdN, GaScN and ZnMgO films: 7% off on 15 values (mark 10%); the changes are 37% off; 6 of 6 go the right way. This met our marks.", "The steepest slope of a uniform reversal's energy against its polarisation, in stress-free cells, against alloy films' coercive fields: 4.0 times as large on 9 values (mark 50%). This missed our marks. In clamped AlScN it's 6 times. Films switch by nuclei and moving walls.", "That slope's relative changes, against those of coercive fields: the changes are 39% off; 12 of 14 go the right way. This met our marks.", "Barriers have no measured values. Other dopants weren't checked, nor the effects of vacancies.", "VASP's r²SCAN+rVV10 differs by 1% on 6 barriers (of 228 meV per formula unit on average).", "In undoped crystals, on 24 barriers (of 409 meV per formula unit on average), the differences from the RPA are 3% for r²SCAN+rVV10, 4% for r²SCAN, 8% for PBEsol, 4% for LDA and 2% for HSE06.", "The free path is searched twice, the second time harder, and the lower sound one is kept. ", "Our DFT code warns that the Berry phases' mesh is coarse, but 2×2×4 k-points changed 7 polarisations by 0.2% at most.", "Another quasi-random arrangement of the dopants changed 12 uniform barriers by 4% on average, and 19 meV per formula unit at most."], "starting_state": {"r²SCAN+rVV10": {"a_A": 3.107, "c_A": 5.159, "c_over_a": 1.661, "mean_u": 0.3762, "least_and_most_buckling_of_a_column_A": [0.32, 0.75], "volume_per_cation_site_A3": 21.56, "by_element": {"Al": {"coordination": 3.9, "bond_A": 1.876, "bader_charge_e": 2.5}, "Ca": {"coordination": 4.0, "bond_A": 2.22, "bader_charge_e": 1.42}, "Hf": {"coordination": 4.1, "bond_A": 2.03, "bader_charge_e": 2.31}, "N": {"coordination": 3.7, "bond_A": 1.892, "bader_charge_e": -2.39}}, "mean_stress_in_the_plane_GPa": -12.5}, "gap_eV": {"r²SCAN+rVV10": 2.81, "HSE06": 3.62}}, "uniform_reversal": {"by the layered hexagonal structure": {"motion": "Each buckled layer flattens, and buckles the other way.", "polarisation_uC_per_cm2": {"r²SCAN+rVV10": 138.7, "r²SCAN": 138.2, "PBEsol": 138.0, "LDA": 140.2}, "steepest_slope_as_a_field_there_and_back_MV_per_cm": {"r²SCAN+rVV10": [49.2, 46.1], "r²SCAN": [50.2, 47.3], "PBEsol": [44.4, 41.4], "LDA": [44.6, 41.8]}, "r²SCAN+rVV10": {"anions'_mean_travel_against_the_cations_A": 1.281, "effective_charge_of_an_anion_over_that_travel_e": -2.91, "images": {"charge_switched_uC_per_cm2": [0.0, 2.0, 10.3, 31.0, 61.3, 97.4, 137.0, 177.9, 215.6, 246.9, 266.8, 275.0, 277.4], "largest_force_left_eV_per_A": 0.07}}, "top": {"r²SCAN+rVV10": {"a_A": 3.107, "c_A": 4.92, "c_over_a": 1.583, "mean_u": 0.4999, "least_and_most_buckling_of_a_column_A": [-0.02, 0.01], "volume_per_cation_site_A3": 20.56, "by_element": {"Al": {"coordination": 3.3, "bond_A": 1.786, "bader_charge_e": 2.5}, "Ca": {"coordination": 4.0, "bond_A": 2.151, "bader_charge_e": 1.36}, "Hf": {"coordination": 4.0, "bond_A": 2.003, "bader_charge_e": 2.35}, "N": {"coordination": 3.1, "bond_A": 1.804, "bader_charge_e": -2.4}}, "mean_stress_in_the_plane_GPa": -40.4}, "gap_eV": {"r²SCAN+rVV10": 2.87, "HSE06": 3.6}}}}, "r²SCAN+rVV10_structure_at_the_top_by_the_layered_hexagonal_structure": {"cell_A": [[9.321, 0.0, 0.0], [0.0, 10.762, 0.0], [0.0, 0.0, 9.839]], "fractional_positions": {"Al": "0.9981 0.0030 0.9533; 0.1603 0.2439 0.9877; 0.9964 0.1580 0.2120; 0.1664 0.4125 0.2022; 0.9870 0.9994 0.4910; 0.1509 0.2543 0.4468; 0.9944 0.1672 0.7287; 0.1575 0.3993 0.7177; 0.0095 0.4993 0.9684; 0.1810 0.7605 0.9389; 0.0127 0.6791 0.1747; 0.1597 0.9223 0.2643; 0.9926 0.5105 0.4692; 0.1652 0.7451 0.5038; 0.0032 0.6646 0.7566; 0.1597 0.9212 0.6903; 0.3122 0.9891 0.9776; 0.4997 0.2490 0.9677; 0.3313 0.1654 0.1857; 0.5005 0.4035 0.2118; 0.5169 0.2541 0.4717; 0.3240 0.1557 0.7611; 0.3334 0.4854 0.9508; 0.4954 0.7336 0.9573; 0.4943 0.9326 0.2678; 0.5065 0.7526 0.4786; 0.5012 0.9274 0.6785; 0.8375 0.2589 0.9592; 0.6680 0.1600 0.1772; 0.6760 0.0034 0.4719; 0.8320 0.2483 0.4819; 0.6710 0.1588 0.7616; 0.8452 0.4194 0.7218; 0.6714 0.5042 0.9397; 0.8390 0.7504 0.9629; 0.8352 0.9263 0.1811; 0.6830 0.5097 0.4971; 0.8457 0.7572 0.4714; 0.6840 0.6819 0.7109; 0.8321 0.9186 0.7535", "Ca": "0.3238 0.0403 0.4780; 0.5155 0.3984 0.7148; 0.3470 0.6607 0.7202; 0.6281 0.9845 0.9643", "Hf": "0.3305 0.6644 0.2162; 0.3298 0.4731 0.4708; 0.8386 0.4166 0.2220; 0.6721 0.6759 0.2247", "N": "0.9971 0.9992 0.2271; 0.1584 0.2448 0.1984; 0.9978 0.1646 0.4794; 0.1307 0.4133 0.4328; 0.9930 0.0030 0.7167; 0.1621 0.2395 0.7348; 0.9941 0.1674 0.9608; 0.1713 0.4095 0.9881; 0.0156 0.5155 0.1920; 0.1626 0.7634 0.2221; 0.0009 0.6687 0.4703; 0.1480 0.9095 0.4809; 0.0083 0.4973 0.7448; 0.1537 0.7585 0.7202; 0.0132 0.6679 0.9602; 0.1490 0.9162 0.9743; 0.3247 0.0079 0.2373; 0.5009 0.2429 0.1798; 0.3337 0.2403 0.4670; 0.5358 0.4164 0.4656; 0.3279 0.9953 0.7187; 0.4964 0.2138 0.7590; 0.3278 0.1575 0.9793; 0.5055 0.4195 0.9614; 0.3360 0.4784 0.2405; 0.4966 0.7677 0.2544; 0.3342 0.6665 0.4627; 0.5098 0.9217 0.4698; 0.3140 0.4743 0.6830; 0.5300 0.7641 0.6812; 0.3288 0.6485 0.9779; 0.4437 0.8809 0.9759; 0.6631 0.9971 0.2155; 0.8318 0.2373 0.2190; 0.6706 0.1659 0.4670; 0.8370 0.4168 0.4626; 0.6701 0.9988 0.7194; 0.8276 0.2556 0.7233; 0.6759 0.1793 0.9710; 0.8366 0.4236 0.9811; 0.6538 0.4964 0.2124; 0.8513 0.7609 0.1868; 0.6820 0.6702 0.4530; 0.8304 0.9151 0.4694; 0.6969 0.5198 0.7233; 0.8446 0.7541 0.7476; 0.6674 0.6679 0.9818; 0.8406 0.9154 0.9645"}}, "run_times": ["one route's r²SCAN+rVV10 relaxations and elastic bands in our DFT code, with starts and steps from PET-MAD (96 atoms): 1,015 s on 8 vCPUs (AMD EPYC 9755).", "a search for paths with PET-MAD, and its r²SCAN+rVV10 saddles in our DFT code, 2 runs (96 atoms): 2,337 to 7,248 s each on 16 vCPUs (AMD EPYC 9755, Intel Xeon 6975P-C).", "r²SCAN+rVV10 single points in our DFT code, with a search for lower electronic states and Bader charges (96 atoms): 555 s on 8 vCPUs (AMD EPYC 9755).", "the phases, bands and saddle relaxed again in r²SCAN, in our DFT code, with steps from PET-MAD (96 atoms): 668 s on 8 vCPUs (AMD EPYC 9755).", "r²SCAN single points in our DFT code, with a search for lower electronic states (96 atoms): 182 s on 8 vCPUs (AMD EPYC 9755).", "the phases, bands and saddle relaxed again in PBEsol, in our DFT code, with steps from PET-MAD (96 atoms): 690 s on 8 vCPUs (Intel Xeon 6975P-C).", "PBEsol single points in our DFT code, with a search for lower electronic states (96 atoms): 71 s on 8 vCPUs (Intel Xeon 6975P-C).", "the phases, bands and saddle relaxed again in LDA, in our DFT code, with steps from PET-MAD (96 atoms): 676 s on 8 vCPUs (AMD EPYC 9755).", "LDA single points in our DFT code, with a search for lower electronic states (96 atoms): 40 s on 8 vCPUs (AMD EPYC 9755).", "HSE06 single points in our DFT code, with a search for lower electronic states (96 atoms): 26 s on one H100.", "r²SCAN+rVV10 single points in our DFT code, with a search for lower electronic states and Berry phases (96 atoms): 397 s on 8 vCPUs (AMD EPYC 9755).", "r²SCAN single points in our DFT code, with a search for lower electronic states and Berry phases (96 atoms): 518 s on 8 vCPUs (Intel Xeon 6975P-C).", "PBEsol single points in our DFT code, with a search for lower electronic states and Berry phases (96 atoms): 114 s on 8 vCPUs (AMD EPYC 9755).", "LDA single points in our DFT code, with a search for lower electronic states and Berry phases (96 atoms): 76 s on 8 vCPUs (AMD EPYC 9755)."]}